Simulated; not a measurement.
{"formula": "ScZn2Al", "space_group": "Ama2", "property": "plasma frequency and Fermi velocity", "method": {"name": "r²SCAN", "program": "The DFT code and BoltzTraP2 26.3.1", "known_error": "In our tests on 28 metals, its plasma frequencies missed the measured ones by 13% in the median and were mostly too high, most of all in the magnets Fe and FeSn, at 1.7 and 2.6 times the measured."}, "notes": ["BoltzTraP2 interpolated the bands from 660 irreducible k-points. The sums over the Fermi surface are at 300 K, without spin–orbit coupling. The plasma frequency is Drude's, unscreened. All electrons are taken to have one mean free path λ, which isn't calculated. Correlations that make electrons heavier are left out."], "values": {"plasma_frequency_eV": 4.78, "rms_fermi_velocity_1e5_m_per_s": 6.06, "resistivity_times_mean_free_path_1e-16_ohm_m2": 14.0, "lowest_plasma_frequency_eV": 4.49, "highest_plasma_frequency_eV": 5.04, "resistivity_times_mean_free_path_along_best_axis_1e-16_ohm_m2": 11.6, "resistivity_times_mean_free_path_along_worst_axis_1e-16_ohm_m2": 16.1}, "structure": {"cell": {"a": 4.448, "b": 10.031, "c": 5.874}, "sites": [["Sc", "4b", 0.25, 0.1623, 0], ["Zn", "4b", 0.25, 0.166, 0.4968], ["Zn", "4b", 0.25, 0.4188, 0.7636], ["Al", "4b", 0.25, 0.4175, 0.2318]], "relaxed_in": "r²SCAN", "starting_structure": "a calculated one from the Open Quantum Materials Database"}, "ground_state": {"method": "r²SCAN", "program": "dft", "energy_above_hull_meV_per_atom": 49, "magnetic_order": "none"}, "notes_on_the_results": {"notes": ["The plasma frequency is 5.04 eV along a, 4.80 along b and 4.49 along c, with a root mean square of 4.78. On their own k-mesh, these sums have 0.39 states per eV and atom at the Fermi level.", "The resistivity times λ is 11.6 × 10⁻¹⁶ Ω m² along a, 15.2 along b and 16.1 along c, with a harmonic mean of 14.0."]}, "run_times": {"this_property": ["r²SCAN single point with band energies (8 atoms, 336 k-points, bands at 105 k-points): 28 s on 4 vCPUs (Intel Xeon).", "r²SCAN single point with band energies, 4 runs (8 atoms, 336 k-points): from 9 s (bands at 266 k-points) to 19 s (bands at 660 k-points) on 16 vCPUs, summing to 57 s.", "BoltzTraP2, band interpolation and Boltzmann transport, 3 runs (8 atoms, 5 bands): from 10 s (105 irreducible k-points) to 11 s (266 irreducible k-points) on 4 vCPUs (AMD EPYC), summing to 31 s.", "Together these used 19 vCPU-minutes."]}}